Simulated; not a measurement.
{"formula": "BaCu2Te2", "space_group": "Pnma", "property": "phonon spectrum", "method": {"name": "harmonic phonons by finite displacements in r²SCAN+rVV10", "program": "The DFT code for the forces and phonopy 4.13 for the interpolation, with our own scripts for the force constants and sums", "known_error": "In our tests of r²SCAN on insulators without moments, the highest optical frequency at Γ, without any longitudinal shift, was typically 1.3% from the measured one (91 crystals) and the entropy at 298 K 1.2% (62), with nine in ten within about 6 and 4%, but one soft polar mode was 30% too low."}, "notes": ["The force constants are from frozen waves at 8 distinct wavevectors, on a superlattice that is at least 8 Å across.", "The LO–TO splitting is from Born charges and ε∞ found by perturbation theory with r²SCAN.", "The optical frequencies at Γ are without the shift of the longitudinal modes.", "On a superlattice under 10 Å across the displacements may be off by 5% or more, since it has few of the long waves on which they rest.", "The sums over the modes are given whether or not the crystal survives to each temperature, and leave out anharmonicity and thermal expansion.", "An instability between the calculated wavevectors could be missed, as could a weak one to a uniform strain.", "The Debye temperature is that of a Debye spectrum with the same mean frequency, and can lie far from the usual one, which rests on the sound waves.", "The dispersion's lines are in the reciprocal axes of the conventional cell, and run from Γ up to the wave that doubles the primitive cell. A point with * is interpolated, which is least sure for the lowest branches, and can make a real mode imaginary. At ζ = 0 the longitudinal modes have their shift for that direction. On a superlattice under 10 Å across, a low mode with * can be off by half or more, as one was in our test of HfVGe.", "Wavevectors q are in the reciprocal axes of the conventional cell.", "The values leave out spin–orbit coupling.", "The remaining notes are on the crystal's structure and ground state.", "r²SCAN+rVV10 puts Cu's and Ag's filled d levels too high, so such a compound's gap is typically 0.6 to 1.1 eV too narrow, and can close.", "With spin–orbit coupling a gap in r²SCAN+rVV10 is usually too narrow, so it needn't be nearer the real one than the gap without."], "caution": "The crystal's structure or ground state is in some doubt; see the notes after the results.", "structure": {"cell": {"a": 10.025, "b": 4.42, "c": 11.434}, "sites": [["Ba", "4c", 0.242, 0.25, 0.1772], ["Cu", "4c", 0.0542, 0.25, 0.887], ["Cu", "4c", 0.0749, 0.25, 0.4558], ["Te", "4c", 0.3401, 0.25, 0.4613], ["Te", "4c", 0.4765, 0.25, 0.8307]], "relaxed_in": "r²SCAN+rVV10", "starting_structure": "a calculated one from the Materials Project"}, "values": {"has_imaginary_modes": false, "highest_frequency_cm-1": 174, "optical_frequencies_at_gamma_cm-1": [24, 36, 43, 45, 49, 49, 50, 50, 55, 56, 59, 60, 60, 65, 66, 69, 79, 80, 82, 83, 83, 86, 88, 88, 88, 90, 92, 97, 97, 98, 105, 111, 112, 115, 119, 121, 124, 125, 127, 128, 133, 133, 135, 135, 141, 147, 149, 151, 162, 162, 163, 167, 167, 167, 172, 172, 172], "highest_longitudinal_frequency_at_gamma_cm-1": 173, "frequencies_at_zone_boundary_cm-1": {"q = (0, 0, 1/2)": [21, 21, 26, 26, 41, 41, 47, 47, 49, 49, 53, 53, 58, 58, 63, 63, 64, 64, 73, 73, 77, 77, 82, 82, 84, 84, 88, 88, 92, 92, 96, 96, 100, 100, 108, 108, 120, 120, 125, 125, 131, 131, 133, 133, 134, 134, 139, 139, 147, 147, 159, 159, 165, 165, 167, 167, 171, 171, 172, 172], "q = (1/2, 0, 0)": [28, 28, 28, 28, 36, 36, 45, 45, 47, 47, 52, 52, 56, 56, 58, 58, 66, 66, 74, 74, 81, 81, 83, 83, 87, 87, 87, 87, 92, 92, 101, 101, 106, 106, 110, 110, 120, 120, 122, 122, 122, 122, 134, 134, 136, 136, 137, 137, 150, 150, 156, 156, 163, 163, 167, 167, 169, 169, 172, 172], "q = (1/2, 0, 1/2)": [28, 28, 35, 35, 39, 39, 40, 40, 46, 46, 56, 56, 59, 59, 63, 63, 71, 71, 73, 73, 78, 78, 84, 84, 84, 84, 87, 87, 88, 88, 91, 91, 102, 102, 108, 108, 120, 120, 121, 121, 133, 133, 134, 134, 135, 135, 136, 136, 150, 150, 158, 158, 167, 167, 167, 167, 167, 167, 172, 172], "q = (0, 1/2, 1/2)": [45, 45, 46, 46, 60, 60, 61, 61, 61, 61, 67, 67, 69, 69, 71, 71, 74, 74, 77, 77, 80, 80, 86, 86, 90, 90, 92, 92, 104, 104, 105, 105, 119, 119, 119, 119, 122, 122, 124, 124, 129, 129, 131, 131, 136, 136, 138, 138, 154, 154, 156, 156, 159, 159, 161, 161, 167, 167, 170, 170], "q = (0, 1/2, 0)": [46, 46, 48, 48, 56, 56, 61, 61, 64, 64, 68, 68, 69, 69, 70, 70, 71, 71, 76, 76, 80, 80, 81, 81, 95, 95, 99, 99, 102, 102, 105, 105, 114, 114, 117, 117, 121, 121, 122, 122, 132, 132, 132, 132, 138, 138, 139, 139, 154, 154, 154, 154, 158, 158, 161, 161, 168, 168, 170, 170], "q = (1/2, 1/2, 0)": [50, 50, 50, 50, 58, 58, 58, 58, 63, 63, 63, 63, 70, 70, 70, 70, 74, 74, 74, 74, 81, 81, 81, 81, 96, 96, 96, 96, 104, 104, 104, 104, 117, 117, 117, 117, 124, 124, 124, 124, 130, 130, 130, 130, 138, 138, 138, 138, 154, 154, 154, 154, 160, 160, 160, 160, 169, 169, 169, 169], "q = (1/2, 1/2, 1/2)": [50, 50, 50, 50, 53, 53, 53, 53, 66, 66, 66, 66, 71, 71, 71, 71, 75, 75, 75, 75, 82, 82, 82, 82, 92, 92, 92, 92, 103, 103, 103, 103, 121, 121, 121, 121, 123, 123, 123, 123, 129, 129, 129, 129, 137, 137, 137, 137, 155, 155, 155, 155, 160, 160, 160, 160, 169, 169, 169, 169]}, "dispersion_cm-1": {"(ζ, 0, 0)": {"ζ = 0": [0, 0, 0, 24, 36, 43, 45, 49, 49, 49, 50, 56, 56, 59, 60, 61, 65, 66, 69, 79, 80, 82, 83, 83, 86, 88, 89, 90, 92, 93, 97, 98, 103, 105, 112, 113, 119, 121, 121, 124, 125, 128, 128, 133, 133, 135, 135, 141, 149, 151, 152, 162, 163, 163, 167, 167, 167, 172, 172, 172], "ζ = 1/4*": [15, 16, 27, 27, 34, 40, 45, 46, 46, 47, 49, 53, 57, 59, 62, 63, 64, 67, 70, 80, 81, 82, 83, 83, 84, 86, 88, 89, 92, 93, 96, 102, 102, 107, 111, 113, 120, 120, 121, 122, 124, 125, 131, 134, 134, 135, 136, 140, 149, 150, 153, 160, 163, 163, 167, 167, 168, 171, 172, 172], "ζ = 1/2": [28, 28, 28, 28, 36, 36, 45, 45, 47, 47, 52, 52, 56, 56, 58, 58, 66, 66, 74, 74, 81, 81, 83, 83, 87, 87, 87, 87, 92, 92, 101, 101, 106, 106, 110, 110, 120, 120, 122, 122, 122, 122, 134, 134, 136, 136, 137, 137, 150, 150, 156, 156, 163, 163, 167, 167, 169, 169, 172, 172]}, "(0, ζ, 0)": {"ζ = 0": [0, 0, 0, 24, 36, 43, 45, 49, 49, 49, 50, 55, 56, 59, 60, 60, 65, 66, 69, 79, 80, 82, 83, 83, 86, 88, 88, 90, 92, 94, 97, 97, 98, 105, 111, 112, 115, 119, 124, 125, 127, 128, 133, 133, 133, 135, 135, 141, 147, 149, 151, 162, 162, 163, 167, 167, 172, 172, 172, 173], "ζ = 1/4*": [33, 37, 45, 48, 49, 51, 52, 55, 58, 60, 61, 65, 66, 68, 68, 69, 72, 72, 73, 76, 77, 80, 83, 85, 86, 89, 92, 94, 97, 97, 100, 100, 103, 108, 108, 111, 119, 120, 126, 126, 127, 128, 129, 132, 134, 136, 137, 142, 147, 147, 151, 159, 160, 163, 165, 165, 169, 172, 172, 173], "ζ = 1/2": [46, 46, 48, 48, 56, 56, 61, 61, 64, 64, 68, 68, 69, 69, 70, 70, 71, 71, 76, 76, 80, 80, 81, 81, 95, 95, 99, 99, 102, 102, 105, 105, 114, 114, 117, 117, 121, 121, 122, 122, 132, 132, 132, 132, 138, 138, 139, 139, 154, 154, 154, 154, 158, 158, 161, 161, 168, 168, 170, 170]}, "(0, 0, ζ)": {"ζ = 0": [0, 0, 0, 24, 36, 43, 45, 49, 49, 49, 50, 55, 56, 59, 60, 60, 65, 66, 69, 79, 80, 82, 83, 83, 86, 88, 89, 90, 90, 92, 97, 98, 100, 105, 111, 112, 115, 119, 121, 124, 126, 127, 128, 133, 135, 135, 141, 141, 147, 151, 154, 162, 162, 167, 167, 167, 171, 172, 172, 172], "ζ = 1/4*": [12, 13, 24, 27, 38, 39, 44, 47, 49, 51, 52, 54, 56, 58, 60, 60, 67, 69, 70, 78, 79, 82, 83, 84, 84, 86, 88, 88, 89, 92, 94, 98, 100, 100, 108, 110, 120, 121, 122, 126, 127, 128, 132, 134, 134, 135, 136, 141, 147, 151, 154, 161, 163, 167, 167, 167, 171, 172, 172, 172], "ζ = 1/2": [21, 21, 26, 26, 41, 41, 47, 47, 49, 49, 53, 53, 58, 58, 63, 63, 64, 64, 73, 73, 77, 77, 82, 82, 84, 84, 88, 88, 92, 92, 96, 96, 100, 100, 108, 108, 120, 120, 125, 125, 131, 131, 133, 133, 134, 134, 139, 139, 147, 147, 159, 159, 165, 165, 167, 167, 171, 171, 172, 172]}}, "density_of_states": {"bin_width_cm-1": 10, "percent_of_modes": [0, 0, 1, 2, 7, 7, 10, 9, 8, 8, 6, 3, 9, 10, 3, 5, 9, 4]}, "mean_frequency_cm-1": 103, "mean_frequency_by_element_cm-1": {"Ba": 84, "Cu": 105, "Te": 110}, "debye_temperature_of_the_mean_frequency_K": 197, "widest_gap_cm-1": 0, "zero_point_energy_meV_per_atom": 19.1, "vibrational_free_energy_meV_per_atom": {"50 K": 18, "100 K": 10, "200 K": -19, "298 K": -60, "600 K": -231, "1000 K": -517}, "vibrational_entropy_J_per_K_mol_atoms": {"50 K": 8.0, "100 K": 19.8, "200 K": 35.4, "298 K": 45.0, "600 K": 62.2, "1000 K": 74.9}, "isochoric_heat_capacity_J_per_K_mol_atoms": {"50 K": 13.1, "100 K": 20.5, "200 K": 23.7, "298 K": 24.4, "600 K": 24.8, "1000 K": 24.9}, "isochoric_specific_heat_at_298_K_J_per_g_K": 0.234, "mean_on_site_force_constant_N_per_m": {"Ba": 63, "Cu": 47, "Te": 106}, "rms_displacement_along_one_axis_at_298_K_Å": {"Ba": 0.107, "Cu": 0.14, "Te": 0.102}, "rms_displacement_along_one_axis_at_0_K_Å": {"Ba": 0.041, "Cu": 0.056, "Te": 0.039}, "rms_displacement_by_axis_at_298_K_Å": {"Ba": {"a": 0.118, "b": 0.1, "c": 0.101}, "Cu": {"a": 0.144, "b": 0.143, "c": 0.133}, "Te": {"a": 0.106, "b": 0.103, "c": 0.096}}}, "ground_state": {"method": "r²SCAN+rVV10", "program": "dft", "energy_above_hull_meV_per_atom": 16, "magnetic_order": "none"}, "notes_on_the_results": {"notes": ["The zone's boundary is listed only where a wave doubles the cell. The softest mode there has 48% of its kinetic energy on Te, 32% on Cu and 20% on Ba, and moves the atoms mostly along b. Cu moves furthest.", "The spectrum has no gap wider than 6 cm⁻¹.", "The remaining notes are on the crystal's structure and ground state.", "Learned potentials relaxed some other structures of this formula and put them higher, and DFT didn't calculate them, so one may still be lower.", "The ground state's band edges weren't searched for again with spin–orbit coupling, so its gap with that may be too wide."]}, "run_times": {"this_property": ["r²SCAN+rVV10 single point, 83 runs: from 21 s (20 atoms, 96 k-points) to 1.9 min (40 atoms, 48 k-points) on 16 vCPUs (AMD EPYC), summing to 1.7 h.", "r²SCAN DFPT permittivity and Born charges with their ground state (20 atoms, 84 k-points, 360-point k-mesh for the density and further k-points of its own for the field's response): 7.4 min on 16 vCPUs (AMD EPYC).", "phonopy, phonon spectrum and thermal properties from given force constants (20 atoms): 5 s on 4 vCPUs (Intel Xeon).", "phonopy, phonon density of states from given force constants (20 atoms): 2 s on 4 vCPUs (Intel Xeon).", "phonopy, phonon dispersion from given force constants (20 atoms): 2 s on 4 vCPUs (Intel Xeon).", "Together these used 29 vCPU-hours."]}}